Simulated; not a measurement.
{"formula": "KMgF3", "space_group": "Pm-3m", "property": "point defect", "of": {"defect": "interstitial F"}, "method": {"name": "DD-RSH-CAM supercell at one k-point, with the atoms held where r²SCAN left them after a search in PBEsol, and corrected for its size", "program": "VASP 6.6.1, with our DFT code for the band gap and the permittivities, and pydefect 0.10.1 for the correction"}, "notes": ["Charges from +1 to −1 were calculated, in a supercell of 60 atoms whose images lie 9.8 Å apart. There, at one mean-value k-point, away from Γ, VASP relaxed eleven defect structures with PBEsol, and then, with r²SCAN, the best at each charge that the defect held. A relaxation stops, often at its first step in the second functional, once it is predicted to gain under 4 meV more in the first or 8 meV in the second, and that gain is counted. One that runs out of steps may have up to 50 meV left. The size correction (after Kumagai and Oba) uses a static permittivity of 6.2.", "Each charge's spin was chosen at a k-point that splits degenerate levels, and in PBEsol unless another came close there, so a higher one may be the true one. Only its likeliest places were calculated, so a lower one may have been missed. Only the nearest neighbours are listed, so longer bonds may be left out.", "The remaining notes are on the crystal's structure and ground state.", "The gap of a halide in r²SCAN is typically 25 to 35% too narrow, by our tests."], "caution": "Some of these results are doubtful; see the notes after them.", "values": {"host_band_gap_eV": 14.03, "stable_charges": [1, 0, -1], "transition_levels": [{"charges": "+1/0", "above_valence_band_eV": 2.31, "below_conduction_band_eV": 11.72}, {"charges": "0/-1", "above_valence_band_eV": 6.15, "below_conduction_band_eV": 7.88}]}, "structure": {"cell": {"a": 3.981}, "sites": [["K", "1a", 0, 0, 0], ["Mg", "1b", 0.5, 0.5, 0.5], ["F", "3c", 0, 0.5, 0.5]], "relaxed_in": "r²SCAN", "starting_structure": "a measured one from the Crystallography Open Database"}, "ground_state": {"method": "r²SCAN", "program": "our DFT code", "energy_above_hull_meV_per_atom": 0, "magnetic_order": "none"}, "notes_on_the_results": {"notes": ["VASP then ran DD-RSH-CAM on three of the defect's structures and on the perfect cell, with the atoms held. Those are the states that were stable in r²SCAN or might become so, and the hybrid hasn't tested any other charge. The valence-band top is the perfect cell's highest level, moved by r²SCAN's step from its k-point to the true top, and the gap of 14.0 eV is DD-RSH-CAM's by our DFT code. DD-RSH-CAM's share of exact exchange falls from 100% at short range to 49% at long range, which is the inverse of the crystal's electronic permittivity, and is half way between at 0.3 Å.", "As the Fermi level rises through the gap, the defect's charge goes from +1 to 0, then −1. (+1/0) lies 2.31 eV above the valence-band top and 11.72 eV below the conduction-band bottom. (0/−1) lies 6.15 eV above the valence-band top and 7.88 eV below the conduction-band bottom.", "Counting from the valence-band top, the study from r²SCAN's energies, in HSE06's gap of 9.6 eV, has (+1/0) at 0.96 eV; (0/−1) at 3.27 eV. That puts (+1/0) 8.64 eV and (0/−1) 6.34 eV below HSE06's conduction-band bottom.", "At a charge of −1, it has 2 Mg at 2.03 Å, 3 F at 2.20 to 2.42 Å and 2 K at 2.41 Å, and one F atom has moved 1.1 Å away from it. At a charge of 0, with one unpaired electron and 95% of the atoms' spin on two F, it has 2 F at 1.87 to 2.27 Å and 1 Mg at 1.96 Å, and one F atom has moved 0.9 Å away from it. At a charge of +1, it has 2 F at 1.68 to 1.88 Å and 1 Mg at 1.95 Å.", "At a charge of +1, DD-RSH-CAM leaves a force of 3.8 eV/Å, net of any in the perfect cell, on an atom, so that state might gain up to some tenths of an eV by relaxing.", "In r²SCAN another spin lay about as low at a charge of +1. The hybrid wasn't run with that spin, so such a charge may be more stable than it seems here.", "In the study in r²SCAN, the last hole at a charge of +1 is bound hardly more deeply, if at all, than one that traps itself in the perfect crystal, which gains 1.33 eV with its self-interaction avoided. So it may belong or pass to the host, and that charge may not be stable. In our tests on seven alkali halides, DD-RSH-CAM's gap was within 0.45 eV of the measured one in five, and 0.8 and 1.3 eV too wide in the two fluorides. So this gap may be too wide, and levels may lie nearer one edge or both than is given."], "on_the_method": {"known_error": "This sort of defect wasn't checked systematically, but donors' levels deeper than 0.1 eV were 0.4 eV from measured ones on average, and anion vacancies' 0.2 eV."}}, "run_times": {"this_property": ["Our DFT code, r²SCAN DFPT permittivity and Born charges with their ground state (5 atoms, 128 k-points, further k-points of its own for the field's response): 8 s on 4 vCPUs (AMD EPYC).", "Our DFT code, RPA@r²SCAN dielectric matrix at one q-point with its ground state (5 atoms, 2×2×2 k-mesh, 566 empty bands, 150 eV screening cutoff): 3 s on 4 vCPUs (AMD EPYC).", "Our DFT code, DD-RSH-CAM single point (5 atoms, 5×5×5 k-mesh): 5 s on 16 vCPUs (AMD EPYC).", "Our DFT code, DD-RSH-CAM's screened stand-in single point with band energies (5 atoms, 5×5×5 k-mesh, bands at 1 k-point): 9 s on 16 vCPUs (AMD EPYC).", "Our DFT code, r²SCAN single point (5 atoms, 128 k-points): 5 s on 4 vCPUs (AMD EPYC).", "Our DFT code, HSE06 single point with band energies (5 atoms, 5×5×5 k-mesh, bands at 1 k-point): 14 s on 16 vCPUs (AMD EPYC).", "Our DFT code, r²SCAN single point with band energies (5 atoms, 250 k-points, bands at 4 k-points): 5 s on 4 vCPUs (AMD EPYC).", "Our DFT code, r²SCAN DFPT Γ-point phonons, permittivity and Born charges with their ground state (5 atoms, 128 k-points, further k-points of its own for the field's response): 13 s on 4 vCPUs (AMD EPYC).", "pydefect, finite-size charge corrections, 14 runs: 2 to 3 s each on 4 vCPUs (AMD EPYC), summing to 36 s.", "Its runs, timed or not, include those on the perfect crystal, and the semilocal search for the defect's structures."]}}